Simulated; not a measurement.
{"series": "Loss of NCMe from B(NCMe)Z3 as a neutral molecule, in the gas", "what_changes": "the ligand Z, which stays", "about": "These values are gathered from the members' own records, and the series may have further members that aren't given here. A pair of members is compared in the methods that have both. The methods disagree on it if two put it in opposite orders, each by more than any stated margin, and it's otherwise too close to tell if one is within that margin. Signs are counted likewise. A percentage is null where the mean size is within the margin. Agreement between methods doesn't show that they're right.", "quantities": [{"quantity": "the reaction's enthalpy at 298 K, in kJ/mol", "methods_and_checks": ["Single points, in Gaussian bases, on PBE0-D3(BJ) structures, with shared vibrational and spin–orbit terms. CCSD(T) is in a triple-zeta basis, with MP2's correction to quadruple zeta. A member may never have been made. The check that follows covers only the members that are marked as within it. On 25 measured binding enthalpies of neutral ligands (mostly CO on transition metals, and amines and ethers on group 13), ωB97M-V is off by a mean of 13 kJ/mol (12%), and misses the marks that were set beforehand."], "members": [{"member": "BH3(NCMe) (Z = H)", "note": "It's within the check. ", "ωB97M-V": 83.8, "PBE0-D3(BJ)": 108.4, "r²SCAN-D4": 108.4, "ωB97M(2)": 82.5, "CCSD(T)": 76.9}, {"member": "BMe3(NCMe) (Z = Me)", "note": "It's within the check. ", "ωB97M-V": 11.1, "PBE0-D3(BJ)": 24.9, "r²SCAN-D4": 22.7, "ωB97M(2)": 15.9, "CCSD(T)": 16.1}, {"member": "BF3(NCMe) (Z = F)", "note": "It's within the check. ", "ωB97M-V": 29.2, "PBE0-D3(BJ)": 33.2, "r²SCAN-D4": 34.2, "ωB97M(2)": 27.6, "CCSD(T)": 26.2}, {"member": "BCl3(NCMe) (Z = Cl)", "note": "It's within the check. ", "ωB97M-V": 30.2, "PBE0-D3(BJ)": 39.6, "r²SCAN-D4": 35.0, "ωB97M(2)": 30.4, "CCSD(T)": 28.4}, {"member": "BBr3(NCMe) (Z = Br)", "note": "It's within the check. ", "ωB97M-V": 43.8, "PBE0-D3(BJ)": 54.3, "r²SCAN-D4": 48.6, "ωB97M(2)": 44.5, "CCSD(T)": 41.6}], "agreement": {"margin": 4.0, "all methods": {"on_each_member's_sign": {"agree": 5, "disagree": 0}, "on_each_pair's_order": {"agree": 9, "disagree": 0, "too_close_to_tell": 1}}, "PBE0-D3(BJ) against ωB97M-V": {"on_each_member's_sign": {"agree": 5, "disagree": 0}, "on_each_pair's_order": {"agree": 9, "disagree": 0, "too_close_to_tell": 1}, "mean_difference": 12.5, "mean_absolute_difference_as_percent_of_the_mean_size": 31.4, "mean_absolute_difference_in_changes_between_members_as_percent_of_their_mean_size": 28.5}, "r²SCAN-D4 against ωB97M-V": {"on_each_member's_sign": {"agree": 5, "disagree": 0}, "on_each_pair's_order": {"agree": 9, "disagree": 0, "too_close_to_tell": 1}, "mean_difference": 10.2, "mean_absolute_difference_as_percent_of_the_mean_size": 25.6, "mean_absolute_difference_in_changes_between_members_as_percent_of_their_mean_size": 29.0}, "ωB97M(2) against ωB97M-V": {"on_each_member's_sign": {"agree": 5, "disagree": 0}, "on_each_pair's_order": {"agree": 9, "disagree": 0, "too_close_to_tell": 1}, "mean_difference": 0.56, "mean_absolute_difference_as_percent_of_the_mean_size": 4.3, "mean_absolute_difference_in_changes_between_members_as_percent_of_their_mean_size": 9.2}, "CCSD(T) against ωB97M-V": {"on_each_member's_sign": {"agree": 5, "disagree": 0}, "on_each_pair's_order": {"agree": 9, "disagree": 0, "too_close_to_tell": 1}, "mean_difference": -1.78, "mean_absolute_difference_as_percent_of_the_mean_size": 9.5, "mean_absolute_difference_in_changes_between_members_as_percent_of_their_mean_size": 15.6}}}, {"quantity": "the length of the bond that breaks, in Å", "methods_and_checks": ["Relaxed in PBE0-D3(BJ), in the DFT code. On 33 measured gas-phase bond lengths, PBE0-D3(BJ) is off by a mean of 0.009 Å (0.5%), and passes the marks that were set beforehand."], "members": [{"member": "BH3(NCMe) (Z = H)", "PBE0-D3(BJ)": 1.535}, {"member": "BMe3(NCMe) (Z = Me)", "PBE0-D3(BJ)": 1.594}, {"member": "BF3(NCMe) (Z = F)", "PBE0-D3(BJ)": 1.757}, {"member": "BCl3(NCMe) (Z = Cl)", "PBE0-D3(BJ)": 1.577}, {"member": "BBr3(NCMe) (Z = Br)", "PBE0-D3(BJ)": 1.543}]}]}